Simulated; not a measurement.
{"material": "amorphous SiO₂/largely crystalline HfO₂ with an oxide layer of 75% Ac and 25% Sr", "family": "dipole layers between amorphous silica and largely crystalline hafnia", "design": {"dopant": "Ac", "codopant": "Sr", "share": 25}, "added_cations_1e14_per_cm2": {"Ac": 5.44, "Sr": 1.81}, "method": "Learned potentials made this structure. NEP89 quenched the two films, and PET-MAD relaxed them, and then, with every mass set to 25 u, melted the middle of the stack at 5000 K, held it at 3200 K for 4.5 ps, cooled it to 1400 K in 9 ps and then to 100 K, and relaxed it. r²SCAN at 500 eV (PAW, Γ point, dipole correction) then relaxed it for up to 12 steps, towards 0.12 eV/Å. Atoms tagged 0 stayed where the potentials put them, and those tagged 2 moved as one body. The undoped stacks' and crystalline oxides' values were calculated beforehand in the DFT code, with the same PAW files. A threshold shift is the vacuum step of a blank, which is the same stack with a layer of HfO₂, less this stack's.", "check_against_measurements": "This method missed its check: for six elements, differences between mean shifts were 0.32 V off, where 0.25 was allowed and predicting no change gives 0.44. That supports a large change's direction, and not its size. The other quantities are unchecked. No measured shift was compared for Ac. Measured with Sr alone, in other stacks: the most negative of five caps of unknown dose (Kirsch et al., Applied Physics Letters, 2008), whose shifts were 0.25 to 0.6 V in size (Sivasubramani et al., VLSI Symposium 2007).", "limits": "There is no silicon channel, gate metal or fixed charge, and the layer was put at the interface by hand. The potentials have no explicit long-range electrostatics. PET-MAD's energies favour large dipoles more than r²SCAN's do, so it probably exaggerates differences between layers. The slab's free faces can set its gap. The melt's height is fixed by an assumed volume for each oxide, which the added thickness mostly repeats.", "note": "This is one small glass. Its step scatters from glass to glass by 0.6 to 1.2 V, depending on the layer, so only the mean of many is a prediction. A state's shares are as the DFT code divides it among the atoms, and another division would give other shares.", "zero_of_the_shifts": "The blank only adds HfO₂ to HfO₂, which should shift nothing, yet its vacuum step lies 0.26 ± 0.05 V from that of the stack with no layer, for an unknown cause. So the zero of these shifts is unsure by about that much, and those from the blank were mostly more negative than the measured ones.", "threshold_shift_of_all_cells_V": {"mean": -0.721, "standard_error": 0.079, "cells": 128, "mean_from_the_stack_with_no_layer": -0.456}, "r2SCAN": {"vacuum_step_hafnia_less_silica_eV": -2.221, "slab_gap_eV": 3.172, "highest_filled_state_shares": {"O": 0.94, "Si": 0.05, "Hf": 0.0, "Ac": 0.01, "Sr": 0.0}, "lowest_empty_state_shares": {"O": 0.39, "Si": 0.0, "Hf": 0.61, "Ac": 0.0, "Sr": 0.0}, "threshold_shift_V": 1.487, "largest_force_left_eV_per_angstrom": 0.539, "dopants": {"Ac": {"effective_coordination_number": 4.69, "oxygen_bond_angstrom": 2.494, "share_of_its_oxygens_on_Si": 0.73, "share_of_its_oxygens_on_Hf": 0.23}, "Sr": {"effective_coordination_number": 5.95, "oxygen_bond_angstrom": 2.555, "share_of_its_oxygens_on_Si": 0.69, "share_of_its_oxygens_on_Hf": 0.62}}, "Si_O_Si_bridges": 40, "oxygens_on_one_Si": 16, "O_O_bonds": 0}, "structure_from_the_learned_potentials": {"cell_angstrom": [10.5, 10.5, 30.0], "elements": "O O Si O O O O O O O Si O O O Si Si O O Si Si O O Si Si O O Si O Si Si O Si Si Si Si Si O Si Si O Si O Si O O O O O Si O O O O O O Si O O O O O O O Si O O Si O O O O O O Hf Hf Hf O O O Hf O O O O O Hf O O O Hf Hf Hf O O O Hf O O O O O Hf O O O O O O O Hf O O O O Hf O Hf O O Hf Hf O O O Hf O O O O O Hf O Hf Hf Hf Hf O Hf O O O Hf O Hf O Ac Ac O O O O O Ac Sr Sr O O O Ac O Ac Ac O", "tags": "1010001011010010111101101000001110001111111110101111000010000010000101112211222121112211111212222121121221212212111112122111222222211112111222211111111111111111111", "positions_angstrom": [[8.939, 10.394, 12.399], [10.096, 2.97, 6.225], [1.257, 9.562, 11.266], [10.276, 7.886, 8.348], [8.275, 9.634, 7.705], [0.673, 5.413, 7.467], [0.169, 4.136, 10.975], [6.567, 9.819, 5.56], [1.16, 6.294, 9.913], [9.031, 5.824, 15.064], [7.968, 6.648, 6.574], [4.585, 5.728, 19.087], [10.433, 0.871, 7.77], [6.603, 4.826, 8.566], [6.541, 7.269, 12.16], [10.237, 1.318, 6.215], [3.639, 8.547, 14.888], [0.931, 0.473, 12.062], [9.92, 1.204, 12.161], [1.571, 5.024, 10.825], [8.426, 7.992, 5.718], [3.525, 2.015, 11.532], [8.103, 5.758, 16.395], [3.906, 7.888, 8.124], [3.658, 6.635, 11.377], [9.047, 0.356, 5.591], [1.273, 0.52, 8.601], [5.052, 3.951, 6.745], [8.095, 9.594, 6.092], [8.754, 8.41, 8.657], [5.6, 4.095, 10.949], [4.012, 8.14, 11.141], [3.23, 2.522, 10.032], [2.573, 0.771, 6.061], [4.541, 2.48, 7.196], [5.128, 10.182, 6.225], [0.098, 8.516, 11.791], [2.859, 4.267, 15.693], [8.997, 8.912, 11.696], [8.042, 7.931, 12.542], [6.716, 4.911, 10.196], [5.443, 8.5, 11.878], [2.672, 7.503, 15.656], [2.736, 4.119, 10.167], [1.752, 5.216, 12.428], [2.347, 10.496, 7.496], [9.901, 2.246, 13.355], [4.578, 6.407, 7.975], [9.441, 3.424, 10.192], [9.48, 1.885, 10.737], [6.78, 6.467, 10.746], [8.147, 4.228, 10.692], [7.896, 7.128, 8.143], [5.435, 1.147, 6.907], [3.135, 2.264, 6.399], [9.962, 4.317, 7.187], [4.743, 9.129, 18.857], [4.354, 2.448, 8.802], [2.32, 7.533, 7.885], [6.473, 6.124, 6.217], [8.878, 5.3, 6.464], [1.109, 0.936, 5.38], [4.082, 8.564, 9.583], [0.96, 6.769, 8.361], [9.624, 3.639, 8.634], [4.681, 8.892, 7.111], [5.628, 5.337, 7.368], [1.877, 1.786, 9.399], [3.78, 10.468, 5.301], [8.542, 8.902, 10.164], [3.078, 5.866, 15.279], [1.063, 9.831, 9.701], [5.745, 5.728, 22.688], [7.0, 2.226, 24.269], [8.54, 4.008, 19.257], [6.06, 2.18, 20.536], [8.468, 5.73, 22.875], [5.745, 2.227, 22.687], [5.708, 0.477, 24.644], [3.318, 7.474, 19.312], [5.706, 7.483, 24.644], [1.87, 7.454, 20.768], [2.221, 9.6, 19.445], [7.261, 9.285, 15.38], [0.453, 3.979, 24.636], [9.584, 7.479, 23.162], [3.28, 0.667, 16.962], [9.872, 5.732, 19.144], [8.549, 4.343, 17.142], [3.612, 0.476, 18.877], [8.679, 0.416, 19.033], [7.002, 9.225, 24.269], [7.231, 0.468, 20.667], [3.22, 2.229, 22.884], [5.748, 9.224, 22.686], [9.582, 3.978, 23.162], [0.454, 0.478, 24.637], [1.075, 0.334, 14.985], [8.47, 9.228, 22.876], [7.117, 3.936, 20.75], [7.11, 7.535, 20.765], [4.332, 7.481, 23.174], [9.404, 0.447, 17.145], [8.149, 7.477, 24.692], [2.894, 3.979, 24.696], [4.591, 7.518, 20.98], [5.706, 3.981, 24.645], [2.067, 5.703, 19.015], [8.147, 3.979, 24.688], [1.744, 9.227, 24.269], [9.83, 3.965, 21.005], [0.452, 7.478, 24.637], [8.624, 7.156, 17.168], [9.995, 2.427, 18.94], [5.974, 5.737, 20.585], [7.403, 9.234, 18.814], [0.636, 2.373, 20.594], [0.496, 5.723, 22.68], [9.914, 9.063, 19.028], [1.746, 5.726, 24.268], [7.001, 5.729, 24.269], [9.833, 7.456, 21.025], [4.634, 0.478, 20.885], [7.321, 5.727, 19.04], [9.583, 0.479, 23.163], [3.217, 9.231, 22.884], [2.893, 0.479, 24.699], [3.218, 5.73, 22.882], [0.492, 2.226, 22.682], [8.149, 0.477, 24.691], [4.334, 0.479, 23.175], [10.13, 0.496, 20.823], [8.533, 7.459, 19.296], [0.644, 9.1, 20.584], [6.021, 9.27, 20.509], [4.334, 3.981, 23.172], [3.238, 3.948, 17.242], [3.331, 4.013, 19.376], [4.593, 3.978, 21.014], [0.494, 9.224, 22.682], [8.466, 2.228, 22.875], [1.746, 2.228, 24.268], [2.892, 7.479, 24.697], [0.742, 5.73, 20.615], [7.426, 2.231, 18.818], [10.243, 4.576, 13.53], [9.498, 9.242, 15.391], [6.034, 6.321, 13.321], [1.88, 3.991, 20.825], [2.162, 1.964, 19.283], [6.501, 5.768, 16.234], [2.766, 9.164, 11.766], [4.289, 4.753, 12.675], [0.528, 5.902, 17.077], [5.859, 3.483, 16.998], [1.238, 3.981, 15.532], [4.746, 2.37, 18.951], [3.064, 7.561, 17.254], [0.977, 1.72, 16.888], [3.735, 3.274, 14.767], [5.737, 8.131, 16.412], [3.01, 0.452, 13.888], [1.08, 7.649, 15.474]]}, "structure_after_r2SCAN": {"cell_angstrom": [10.5, 10.5, 30.0], "elements": "O O Si O O O O O O O Si O O O Si Si O O Si Si O O Si Si O O Si O Si Si O Si Si Si Si Si O Si Si O Si O Si O O O O O Si O O O O O O Si O O O O O O O Si O O Si O O O O O O Hf Hf Hf O O O Hf O O O O O Hf O O O Hf Hf Hf O O O Hf O O O O O Hf O O O O O O O Hf O O O O Hf O Hf O O Hf Hf O O O Hf O O O O O Hf O Hf Hf Hf Hf O Hf O O O Hf O Hf O Ac Ac O O O O O Ac Sr Sr O O O Ac O Ac Ac O", "tags": "1010001011010010111101101000001110001111111110101111000010000010000101112211222121112211111212222121121221212212111112122111222222211112111222211111111111111111111", "positions_angstrom": [[8.773, 10.443, 12.38], [10.096, 2.97, 6.225], [1.151, 9.612, 11.269], [10.276, 7.886, 8.348], [8.275, 9.634, 7.705], [0.673, 5.413, 7.467], [0.289, 4.021, 10.876], [6.567, 9.819, 5.56], [1.118, 6.299, 9.915], [8.458, 5.358, 14.82], [7.968, 6.648, 6.574], [3.819, 5.515, 18.811], [10.433, 0.871, 7.77], [6.603, 4.826, 8.566], [6.397, 7.37, 12.163], [10.237, 1.318, 6.215], [2.984, 8.304, 14.72], [0.784, 0.518, 12.066], [9.776, 1.259, 12.213], [1.62, 5.01, 10.759], [8.426, 7.992, 5.718], [3.51, 2.176, 11.478], [7.463, 5.188, 16.067], [3.906, 7.888, 8.124], [3.659, 6.636, 11.393], [9.047, 0.356, 5.591], [1.273, 0.52, 8.601], [5.052, 3.951, 6.745], [8.095, 9.594, 6.092], [8.754, 8.41, 8.657], [5.734, 4.082, 10.99], [3.911, 8.157, 11.137], [3.205, 2.567, 9.974], [2.573, 0.771, 6.061], [4.541, 2.48, 7.196], [5.128, 10.182, 6.225], [-0.021, 8.566, 11.768], [2.414, 4.088, 15.488], [8.894, 8.978, 11.668], [7.935, 8.001, 12.54], [6.757, 4.961, 10.208], [5.334, 8.589, 11.866], [2.013, 7.176, 15.343], [2.782, 4.193, 9.996], [1.797, 5.148, 12.355], [2.347, 10.496, 7.496], [9.736, 2.287, 13.421], [4.578, 6.407, 7.975], [9.451, 3.449, 10.186], [9.334, 1.937, 10.78], [6.698, 6.511, 10.8], [8.281, 4.45, 10.687], [7.896, 7.128, 8.143], [5.435, 1.147, 6.907], [3.135, 2.264, 6.399], [9.962, 4.317, 7.187], [3.955, 8.842, 18.542], [4.354, 2.448, 8.802], [2.32, 7.533, 7.885], [6.473, 6.124, 6.217], [8.878, 5.3, 6.464], [1.109, 0.936, 5.38], [4.035, 8.567, 9.576], [0.96, 6.769, 8.361], [9.624, 3.639, 8.634], [4.681, 8.892, 7.111], [5.628, 5.337, 7.368], [1.858, 1.807, 9.372], [3.78, 10.468, 5.301], [8.455, 8.913, 10.141], [2.798, 5.673, 15.105], [1.001, 9.856, 9.697], [5.003, 5.431, 22.361], [6.258, 1.929, 23.942], [7.807, 3.693, 18.989], [5.325, 1.861, 20.243], [7.726, 5.433, 22.548], [5.004, 1.93, 22.36], [4.966, 0.18, 24.317], [2.583, 7.207, 18.964], [4.964, 7.186, 24.317], [1.103, 7.166, 20.378], [1.434, 9.406, 19.152], [6.569, 9.137, 15.181], [-0.289, 3.682, 24.309], [8.842, 7.182, 22.835], [2.72, 0.545, 16.607], [9.116, 5.442, 18.859], [8.086, 3.923, 16.918], [2.858, 0.21, 18.531], [7.898, 0.133, 18.746], [6.26, 8.928, 23.942], [6.458, 0.162, 20.411], [2.478, 1.932, 22.556], [5.006, 8.927, 22.359], [8.841, 3.682, 22.834], [-0.288, 0.181, 24.31], [0.35, -0.005, 14.974], [7.728, 8.931, 22.548], [6.37, 3.621, 20.477], [6.34, 7.209, 20.435], [3.59, 7.184, 22.847], [8.568, 0.279, 16.884], [7.408, 7.18, 24.365], [2.153, 3.682, 24.369], [3.828, 7.259, 20.694], [4.965, 3.684, 24.317], [1.312, 5.34, 18.696], [7.405, 3.682, 24.361], [1.003, 8.93, 23.942], [9.098, 3.66, 20.704], [-0.289, 7.182, 24.31], [7.734, 6.705, 16.808], [9.259, 2.134, 18.679], [5.225, 5.435, 20.254], [6.684, 8.938, 18.571], [-0.072, 2.066, 20.262], [-0.246, 5.426, 22.353], [9.22, 8.642, 18.58], [1.004, 5.429, 23.941], [6.26, 5.432, 23.942], [9.056, 7.169, 20.712], [3.86, 0.177, 20.587], [6.574, 5.372, 18.732], [8.841, 0.182, 22.836], [2.476, 8.934, 22.556], [2.152, 0.182, 24.372], [2.476, 5.433, 22.555], [-0.249, 1.93, 22.354], [7.407, 0.18, 24.364], [3.592, 0.182, 22.848], [9.365, 0.171, 20.489], [7.749, 7.134, 18.95], [-0.14, 8.796, 20.202], [5.245, 8.959, 20.176], [3.592, 3.684, 22.845], [2.773, 3.703, 17.013], [2.611, 3.716, 19.062], [3.854, 3.7, 20.705], [-0.247, 8.927, 22.354], [7.724, 1.931, 22.548], [1.005, 1.931, 23.941], [2.15, 7.182, 24.37], [0.008, 5.424, 20.288], [6.694, 1.896, 18.55], [10.055, 4.776, 13.246], [8.826, 8.953, 15.3], [5.911, 6.507, 13.409], [1.138, 3.681, 20.533], [1.418, 1.73, 18.903], [5.896, 4.952, 15.819], [2.642, 9.161, 11.734], [4.239, 4.592, 12.648], [-0.193, 5.737, 16.81], [5.082, 2.719, 16.554], [0.781, 3.97, 15.353], [4.022, 2.031, 18.689], [2.042, 7.299, 16.98], [-0.017, 1.734, 16.456], [3.257, 3.043, 14.588], [5.211, 7.457, 15.723], [2.525, 0.19, 14.155], [0.475, 7.072, 14.868]]}, "run_times": ["melt and quench of 2 cells with the learned potential PET-MAD, 64 runs (163 atoms): 2,123 to 6,211 s each on 4 vCPUs (AMD EPYC, Intel Xeon).", "r²SCAN relaxation, 128 runs (163 atoms): 343 to 2,501 s each on 16 vCPUs (AMD EPYC, Intel Xeon).", "HSE06 single point, 4 runs (163 atoms): 776 to 2,224 s each on 16 vCPUs (AMD EPYC, Intel Xeon)."]}